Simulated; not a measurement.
{"material": "amorphous SiO₂/largely crystalline HfO₂ with an oxide layer of 75% Ta and 25% V", "family": "dipole layers between amorphous silica and largely crystalline hafnia", "design": {"dopant": "Ta", "codopant": "V", "share": 25}, "added_cations_1e14_per_cm2": {"Ta": 5.44, "V": 1.81}, "method": "Learned potentials made this structure. NEP89 quenched the two films, and PET-MAD relaxed them, and then, with every mass set to 25 u, melted the middle of the stack at 5000 K, held it at 3200 K for 4.5 ps, cooled it to 1400 K in 9 ps and then to 100 K, and relaxed it. r²SCAN at 500 eV (PAW, Γ point, dipole correction) then relaxed it for up to 12 steps, towards 0.12 eV/Å. Atoms tagged 0 stayed where the potentials put them, and those tagged 2 moved as one body. The undoped stacks' and crystalline oxides' values were calculated beforehand in the DFT code, with the same PAW files. A threshold shift is the vacuum step of a blank, which is the same stack with a layer of HfO₂, less this stack's.", "check_against_measurements": "This method missed its check: for six elements, differences between mean shifts were 0.32 V off, where 0.25 was allowed and predicting no change gives 0.44. That supports a large change's direction, and not its size. The other quantities are unchecked. No measured shift was compared for V.", "limits": "There is no silicon channel, gate metal or fixed charge, and the layer was put at the interface by hand. The potentials have no explicit long-range electrostatics. PET-MAD's energies favour large dipoles more than r²SCAN's do, so it probably exaggerates differences between layers. The slab's free faces can set its gap. The melt's height is fixed by an assumed volume for each oxide, which the added thickness mostly repeats.", "note": "This is one small glass. Its step scatters from glass to glass by 0.6 to 1.2 V, depending on the layer, so only the mean of many is a prediction. A state's shares are as the DFT code divides it among the atoms, and another division would give other shares.", "zero_of_the_shifts": "The blank only adds HfO₂ to HfO₂, which should shift nothing, yet its vacuum step lies 0.26 ± 0.05 V from that of the stack with no layer, for an unknown cause. So the zero of these shifts is unsure by about that much, and those from the blank were mostly more negative than the measured ones. This layer's mean shift is negative from the blank and positive from the stack with no layer, so the calculation doesn't show which way it moves a threshold.", "threshold_shift_of_all_cells_V": {"mean": -0.199, "standard_error": 0.051, "cells": 126, "mean_from_the_stack_with_no_layer": 0.058}, "r2SCAN": {"vacuum_step_hafnia_less_silica_eV": -1.555, "slab_gap_eV": 2.935, "highest_filled_state_shares": {"Si": 0.02, "O": 0.96, "Hf": 0.0, "Ta": 0.01, "V": 0.01}, "lowest_empty_state_shares": {"Si": 0.01, "O": 0.28, "Hf": 0.0, "Ta": 0.04, "V": 0.66}, "threshold_shift_V": -0.05, "largest_force_left_eV_per_angstrom": 0.044, "dopants": {"Ta": {"effective_coordination_number": 4.84, "oxygen_bond_angstrom": 1.915, "share_of_its_oxygens_on_Si": 0.3, "share_of_its_oxygens_on_Hf": 0.44}, "V": {"effective_coordination_number": 3.89, "oxygen_bond_angstrom": 1.715, "share_of_its_oxygens_on_Si": 0.25, "share_of_its_oxygens_on_Hf": 0.12}}, "Si_O_Si_bridges": 43, "oxygens_on_one_Si": 10, "O_O_bonds": 0}, "structure_from_the_learned_potentials": {"cell_angstrom": [10.5, 10.5, 30.0], "elements": "Si Si O O Si O O Si O Si Si Si O O O O Si Si O O O O Si O O O O O Si O Si O O O O O Si O Si O Si O O O O O O O O O Si O Si Si Si Si O Si O O O O O Si Si O O O O O O Si O Hf O Hf O O O O O O O O O Hf O Hf Hf O O O O O O Hf Hf O Hf Hf O O O O O O Hf Hf O Hf Hf Hf O O Hf O Hf O O Hf O Hf O O Hf Hf O Hf O O O O O O Hf O O O O Hf O Hf O O O O Ta O O O Ta O O O V Ta Ta Ta O O O O O O O O Ta O V O O O", "tags": "0110000100011010001011010101101001010110101110000001011100011110110101012221211111212112122112121111211222211121222122222222121122211122112211111111111111111111111111111111", "positions_angstrom": [[4.136, 7.156, 6.375], [7.637, 0.49, 11.542], [7.68, 1.834, 10.608], [8.192, 3.64, 8.693], [0.783, 10.255, 6.027], [3.46, 0.611, 9.059], [5.888, 6.121, 8.593], [4.594, 5.296, 12.32], [10.328, 5.417, 7.972], [1.398, 2.364, 6.52], [1.23, 7.497, 5.946], [7.315, 6.414, 12.434], [8.195, 9.621, 10.875], [1.045, 3.868, 6.096], [3.499, 0.172, 11.62], [9.166, 0.664, 8.892], [3.33, 0.616, 7.451], [4.938, 7.411, 8.99], [6.202, 5.312, 12.091], [4.761, 0.127, 6.912], [4.586, 1.664, 13.443], [8.451, 5.771, 13.404], [5.347, 4.935, 7.571], [2.448, 8.899, 10.395], [4.253, 4.158, 8.48], [6.848, 7.717, 13.294], [7.31, 9.97, 7.128], [1.078, 6.492, 10.099], [8.866, 8.165, 10.642], [4.71, 5.647, 6.256], [8.766, 2.264, 9.525], [0.608, 2.029, 7.901], [0.932, 1.259, 5.391], [1.22, 0.814, 10.25], [3.703, 7.352, 7.934], [3.836, 4.957, 10.924], [5.804, 9.42, 7.196], [4.559, 2.466, 10.798], [9.839, 4.926, 13.452], [8.168, 1.87, 6.746], [0.982, 2.237, 9.507], [9.794, 10.191, 6.623], [8.476, 0.902, 12.876], [6.04, 0.331, 11.734], [1.922, 7.599, 12.511], [0.265, 6.257, 5.502], [1.03, 7.616, 7.575], [5.348, 8.243, 6.128], [2.071, 10.156, 7.045], [5.714, 8.797, 8.7], [7.937, 3.423, 7.12], [10.139, 2.821, 10.167], [8.584, 0.428, 7.37], [2.583, 10.466, 10.257], [3.769, 3.661, 9.967], [0.748, 6.906, 11.648], [6.418, 3.913, 6.943], [10.377, 4.962, 6.409], [2.784, 7.264, 5.518], [4.636, 7.578, 10.569], [10.078, 8.019, 11.706], [0.332, 5.499, 12.331], [9.503, 3.37, 13.206], [0.256, 6.779, 8.74], [4.721, 1.259, 11.909], [7.817, 6.986, 11.016], [2.973, 2.084, 6.822], [9.476, 7.746, 9.184], [0.846, 8.879, 5.176], [2.226, 3.216, 9.735], [8.918, 4.305, 6.165], [8.394, 2.294, 13.74], [3.471, 0.317, 24.76], [10.091, 7.314, 23.297], [5.957, 2.065, 22.997], [8.678, 5.498, 20.687], [5.955, 5.564, 23.004], [4.641, 7.17, 21.151], [4.495, 9.074, 19.402], [7.42, 3.678, 20.929], [4.444, 5.312, 19.284], [7.338, 0.449, 20.406], [0.706, 9.063, 23.004], [9.675, 5.188, 19.006], [0.704, 5.566, 23.01], [8.151, 9.17, 17.467], [2.522, 2.751, 18.734], [2.178, 2.066, 24.389], [5.613, 0.236, 19.25], [8.72, 3.814, 24.765], [8.68, 2.07, 22.801], [9.581, 9.098, 18.938], [9.788, 0.213, 21.114], [3.433, 2.072, 22.805], [5.637, 7.525, 15.756], [10.091, 3.815, 23.294], [3.374, 2.19, 20.658], [2.061, 3.759, 20.992], [0.669, 3.838, 19.404], [8.627, 2.066, 20.623], [5.956, 9.064, 23.002], [8.221, 7.554, 16.38], [9.928, 3.791, 21.157], [3.432, 9.063, 22.808], [3.469, 3.814, 24.763], [8.678, 5.564, 22.808], [2.177, 5.564, 24.393], [2.974, 9.336, 20.663], [1.843, 5.467, 19.129], [8.547, 9.155, 20.688], [2.177, 9.063, 24.392], [0.405, 0.218, 18.681], [8.72, 0.317, 24.755], [8.718, 7.315, 24.767], [7.426, 9.063, 24.389], [9.442, 7.353, 21.138], [10.094, 0.315, 23.288], [6.278, 3.813, 24.815], [3.428, 5.564, 22.807], [7.428, 2.066, 24.385], [3.468, 7.314, 24.762], [4.844, 0.315, 23.29], [6.281, 0.317, 24.815], [1.028, 3.813, 24.821], [3.155, 5.515, 20.775], [7.426, 5.563, 24.392], [10.188, 2.026, 19.267], [6.032, 4.05, 19.544], [1.031, 0.316, 24.815], [1.028, 7.317, 24.824], [6.278, 7.315, 24.817], [7.685, 2.767, 18.567], [4.485, 0.372, 21.146], [2.015, 0.601, 20.32], [4.84, 3.814, 23.29], [8.68, 9.061, 22.807], [4.651, 3.862, 21.216], [6.789, 0.215, 17.559], [0.706, 2.066, 23.002], [4.841, 7.312, 23.291], [6.21, 2.429, 16.198], [5.372, 7.17, 19.255], [6.865, 6.018, 20.153], [2.19, 7.416, 20.494], [3.654, 2.789, 15.758], [0.59, 6.756, 17.103], [3.59, 8.312, 12.008], [4.442, 9.181, 13.529], [6.288, 5.669, 17.816], [6.05, 4.877, 15.055], [5.211, 3.121, 14.563], [8.734, 2.094, 15.315], [1.728, 9.142, 18.814], [7.038, 8.602, 19.144], [10.242, 5.239, 16.61], [6.952, 6.049, 16.173], [1.892, 7.26, 18.428], [2.982, 1.783, 17.183], [4.158, 4.209, 13.403], [4.171, 0.54, 17.707], [8.544, 4.896, 16.466], [5.094, 2.22, 19.4], [1.415, 0.798, 17.04], [6.795, 9.802, 15.045], [0.071, 5.201, 14.892], [3.595, 7.243, 17.862], [7.77, 1.796, 16.941], [9.255, 0.381, 17.253], [5.875, 8.617, 14.435], [6.886, 2.832, 13.607], [4.216, 6.737, 12.895], [0.546, 3.917, 17.193]]}, "structure_after_r2SCAN": {"cell_angstrom": [10.5, 10.5, 30.0], "elements": "Si Si O O Si O O Si O Si Si Si O O O O Si Si O O O O Si O O O O O Si O Si O O O O O Si O Si O Si O O O O O O O O O Si O Si Si Si Si O Si O O O O O Si Si O O O O O O Si O Hf O Hf O O O O O O O O O Hf O Hf Hf O O O O O O Hf Hf O Hf Hf O O O O O O Hf Hf O Hf Hf Hf O O Hf O Hf O O Hf O Hf O O Hf Hf O Hf O O O O O O Hf O O O O Hf O Hf O O O O Ta O O O Ta O O O V Ta Ta Ta O O O O O O O O Ta O V O O O", "tags": "0110000100011010001011010101101001010110101110000001011100011110110101012221211111212112122112121111211222211121222122222222121122211122112211111111111111111111111111111111", "positions_angstrom": [[4.136, 7.156, 6.375], [7.587, 0.438, 11.532], [7.681, 1.799, 10.625], [8.192, 3.64, 8.693], [0.783, 10.255, 6.027], [3.46, 0.611, 9.059], [5.888, 6.121, 8.593], [4.488, 5.226, 12.327], [10.328, 5.417, 7.972], [1.398, 2.364, 6.52], [1.23, 7.497, 5.946], [7.21, 6.376, 12.371], [8.178, 9.582, 10.866], [1.045, 3.868, 6.096], [3.461, 0.069, 11.55], [9.166, 0.664, 8.892], [3.33, 0.616, 7.451], [4.938, 7.411, 8.99], [6.094, 5.258, 12.098], [4.761, 0.127, 6.912], [4.371, 1.538, 13.38], [8.364, 5.716, 13.293], [5.347, 4.935, 7.571], [2.373, 8.834, 10.325], [4.253, 4.158, 8.48], [6.746, 7.662, 13.268], [7.31, 9.97, 7.128], [1.03, 6.422, 10.11], [8.796, 8.102, 10.629], [4.71, 5.647, 6.256], [8.752, 2.254, 9.533], [0.608, 2.029, 7.901], [0.932, 1.259, 5.391], [1.197, 0.777, 10.222], [3.703, 7.352, 7.934], [3.761, 4.924, 10.909], [5.804, 9.42, 7.196], [4.518, 2.427, 10.774], [9.686, 4.791, 13.392], [8.168, 1.87, 6.746], [0.959, 2.214, 9.504], [9.794, 10.191, 6.623], [8.334, 0.791, 12.93], [5.983, 0.291, 11.682], [1.827, 7.531, 12.469], [0.265, 6.257, 5.502], [1.03, 7.616, 7.575], [5.348, 8.243, 6.128], [2.071, 10.156, 7.045], [5.714, 8.797, 8.7], [7.937, 3.423, 7.12], [10.126, 2.802, 10.178], [8.584, 0.428, 7.37], [2.539, 10.403, 10.196], [3.739, 3.635, 9.946], [0.653, 6.774, 11.66], [6.418, 3.913, 6.943], [10.377, 4.962, 6.409], [2.784, 7.264, 5.518], [4.606, 7.564, 10.563], [9.948, 7.848, 11.737], [0.27, 5.351, 12.339], [9.27, 3.251, 13.185], [0.256, 6.779, 8.74], [4.649, 1.189, 11.847], [7.672, 6.971, 10.945], [2.973, 2.084, 6.822], [9.466, 7.729, 9.186], [0.846, 8.879, 5.176], [2.207, 3.187, 9.707], [8.918, 4.305, 6.165], [8.176, 2.188, 13.781], [2.966, 0.067, 24.796], [9.586, 7.065, 23.332], [5.452, 1.815, 23.032], [8.248, 5.255, 20.725], [5.45, 5.314, 23.04], [4.186, 6.931, 21.174], [4.088, 8.841, 19.424], [6.977, 3.415, 20.978], [4.043, 5.068, 19.318], [6.9, 0.215, 20.427], [0.201, 8.813, 23.04], [9.279, 4.968, 19.064], [0.198, 5.316, 23.046], [7.751, 8.979, 17.46], [2.129, 2.495, 18.733], [1.673, 1.816, 24.424], [5.195, 0.004, 19.253], [8.215, 3.564, 24.801], [8.175, 1.82, 22.837], [9.171, 8.948, 18.961], [9.313, -0.006, 21.195], [2.928, 1.822, 22.84], [5.344, 7.313, 15.642], [9.586, 3.565, 23.329], [2.923, 1.935, 20.678], [1.608, 3.504, 20.994], [0.234, 3.605, 19.414], [8.208, 1.813, 20.661], [5.451, 8.814, 23.037], [7.889, 7.338, 16.431], [9.476, 3.534, 21.186], [2.927, 8.813, 22.844], [2.964, 3.564, 24.799], [8.173, 5.314, 22.844], [1.672, 5.314, 24.429], [2.551, 9.079, 20.674], [1.455, 5.217, 19.134], [8.124, 8.928, 20.696], [1.672, 8.813, 24.428], [0.048, -0.0, 18.617], [8.215, 0.067, 24.791], [8.213, 7.065, 24.802], [6.921, 8.813, 24.425], [8.993, 7.116, 21.171], [9.589, 0.065, 23.324], [5.773, 3.564, 24.85], [2.923, 5.314, 22.842], [6.923, 1.816, 24.421], [2.963, 7.064, 24.797], [4.339, 0.065, 23.326], [5.776, 0.067, 24.85], [0.523, 3.563, 24.856], [2.727, 5.265, 20.789], [6.921, 5.313, 24.427], [9.782, 1.765, 19.284], [5.609, 3.794, 19.604], [0.526, 0.066, 24.85], [0.523, 7.067, 24.86], [5.773, 7.065, 24.853], [7.287, 2.577, 18.576], [4.024, 0.127, 21.175], [1.575, 0.339, 20.323], [4.335, 3.564, 23.325], [8.175, 8.811, 22.842], [4.183, 3.612, 21.248], [6.436, 0.048, 17.628], [0.201, 1.817, 23.037], [4.336, 7.063, 23.326], [5.91, 2.153, 16.142], [4.968, 6.93, 19.28], [6.437, 5.761, 20.192], [1.75, 7.173, 20.483], [3.359, 2.616, 15.742], [0.207, 6.513, 17.091], [3.493, 8.252, 11.965], [4.337, 9.123, 13.512], [5.893, 5.5, 17.829], [5.808, 4.652, 15.097], [4.946, 2.938, 14.558], [8.476, 2.005, 15.367], [1.333, 8.901, 18.786], [6.637, 8.364, 19.146], [9.93, 4.999, 16.561], [6.624, 5.862, 16.219], [1.508, 7.014, 18.428], [2.61, 1.599, 17.147], [4.008, 4.116, 13.369], [3.782, 0.347, 17.683], [8.233, 4.711, 16.447], [4.672, 1.973, 19.448], [1.052, 0.604, 16.981], [6.63, 9.584, 15.204], [-0.146, 4.98, 14.874], [3.217, 6.995, 17.888], [7.459, 1.603, 16.959], [8.892, 0.148, 17.19], [5.712, 8.472, 14.425], [6.656, 2.684, 13.607], [4.107, 6.682, 12.877], [0.179, 3.67, 17.21]]}, "run_times": ["melt and quench of 2 cells with the learned potential PET-MAD, 64 runs (172 atoms): 2,149 to 5,078 s each on 4 vCPUs (AMD EPYC, Intel Xeon).", "r²SCAN relaxation, 128 runs (172 atoms): 144 to 738 s each on 16 vCPUs (AMD EPYC, Intel Xeon).", "HSE06 single point, 4 runs (172 atoms): 580 to 1,245 s each on 16 vCPUs (AMD EPYC, Intel Xeon)."]}